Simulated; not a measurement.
{"formula": "Rb3SmY2Se6", "space_group": "C2/m", "property": "relaxed structure and formation energy", "method": {"name": "r²SCAN+rVV10", "program": "our DFT code"}, "notes": ["A learned potential took the relaxation's first steps, and DFT finished it. No distortion of lower symmetry was looked for, except any that an order of spins or orbitals brings, so the crystal may be unstable against one.", "The hull is built from a list of measured and predicted phases of these elements, in the same method. Most of those were relaxed by a learned potential and then loosely by DFT, which in a few left the potential's cell as it was.", "A label such as Rb1 counts that element's sites, in the structure's order.", "The formation energy is relative to bcc Rb, rhombohedral Sm, hcp Y (ferromagnetic in r²SCAN+rVV10, unlike the real metal; the moments lower that metal by about 40 meV per Y atom) and trigonal Se.", "Our list of phases has no other structure of this formula, so none was compared.", "Sm is calculated as trivalent, with its 4f electrons held in the core, so their moment and levels are left out. Its PAW file is pslibrary's, regenerated with an added f projector that was set by agreement with VASP.", "Holding 4f in the core leaves false steps in formation energy from one lanthanide to the next. The energy above the hull mostly cancels these steps. A frozen 4f shell overstates the lanthanides' contraction. In our r²SCAN tests against measured cells, insulators' volumes were typically 2% too large with Pr or Nd and 1 to 2% too small with Dy to Tm, against 0.5% too large with Y, La or Lu. Sm's empty 4f level may really lie below the conduction band, and narrow the gap.", "The gap in r²SCAN+rVV10 is usually too narrow, unless a real 4f level lies inside it."], "values": {"formation_energy_eV_per_atom": -2.039, "energy_above_hull_meV_per_atom": 1, "band_gap_eV": 2.24, "gap_is_direct": false, "least_direct_gap_eV": 2.69, "density_g_per_cm3": 4.79, "volume_Å3_per_atom": 30.54, "magnetic_order_without_4f_moments": "none", "dimensions_of_bonding": 3, "is_polar": false, "nearest_neighbours_Å": {"Y–Se": 2.89, "Sm–Se": 2.93, "Rb–Se": 3.39}, "neighbours": {"Rb1": "6 Se (2 at 3.39 and 4 at 3.42 Å) [RbSe₆ octahedron, angles 76 to 104°]", "Rb2": "6 Se (2 at 3.39, 2 at 3.41 and 2 at 3.42 Å) [RbSe₆ octahedron, angles 76 to 104°]", "Sm": "6 Se at 2.93 Å [SmSe₆ octahedron, angles 86 to 94°]", "Y": "6 Se at 2.89 Å [YSe₆ octahedron, angles 86 to 93°]", "Se1": "2 Y at 2.89 Å, 1 Sm at 2.93 Å and 3 Rb (1 at 3.39 and 2 at 3.41 Å)", "Se2": "2 Y at 2.89 Å, 1 Sm at 2.93 Å and 3 Rb (1 at 3.39 and 2 at 3.42 Å)"}, "lowest_mixture_of_other_formulas": [{"formula": "RbYSe2", "space_group": "R-3m", "share_of_atoms": 0.667, "formation_energy_eV_per_atom": -2.043, "structure_is_by_analogy": true}, {"formula": "RbSmSe2", "space_group": "R-3m", "share_of_atoms": 0.333, "formation_energy_eV_per_atom": -2.035, "structure_is_from": "the Materials Project"}], "energy_above_that_mixture_meV_per_atom": 1}, "structure": {"cell": {"a": 7.32, "b": 12.678, "c": 8.268, "beta": 107.17}, "sites": [["Rb", "2a", 0, 0, 0], ["Rb", "4g", 0, 0.3345, 0], ["Sm", "2d", 0, 0.5, 0.5], ["Y", "4h", 0, 0.1668, 0.5], ["Se", "4i", 0.2284, 0, 0.6986], ["Se", "8j", 0.2353, 0.3311, 0.6991]], "relaxed_in": "r²SCAN+rVV10", "before_relaxation": {"source": "a calculated one from the Alexandria database", "space_group": "C2/m", "cell": {"a": 7.399, "b": 12.818, "c": 8.372, "beta": 107.14}, "sites": [["Rb", "2a", 0, 0, 0], ["Rb", "4g", 0, 0.3342, 0], ["Sm", "2d", 0, 0.5, 0.5], ["Y", "4h", 0, 0.1668, 0.5], ["Se", "4i", 0.2278, 0, 0.6968], ["Se", "8j", 0.2347, 0.3311, 0.6971]]}}, "notes_on_the_results": {"notes": ["Through its 6 Se, Sm shares edges with 6 Y. Through its 6 Se, Y shares edges with 3 Sm and 3 Y. That count leaves out Rb.", "No moments survive from a start with parallel spins.", "The band gap is indirect, from Γ to the zone-boundary point k = (0, 1, 0). The least direct gap lies at a point near k = (0, 0.89, 0). Here k is in the reciprocal axes of the conventional cell."], "on_the_method": {"known_error": "On compounds with a large volume per atom in our tests, it missed measured formation enthalpies by 0.06 eV per atom and volumes by 1.7% on average. Its competing phases and elements may have used any of our builds. Put on one zero, their energies agreed within 0.13 meV per atom in nine of ten, but about one magnetic run in fifty ended in another state."}}, "run_times": {"relaxation_and_ground_state": ["The learned potential PET-OMat, first guess at the structure, which DFT may not use (12 atoms): 14 s on 4 vCPUs (AMD EPYC).", "Our DFT code, r²SCAN+rVV10 single point (12 atoms, 30 k-points, spin-polarised): 29 s on 4 vCPUs (Intel Xeon).", "Our DFT code, r²SCAN+rVV10 single point (12 atoms, 5×5×5 k-mesh): 10 s on 16 vCPUs (Intel Xeon).", "Our DFT code, r²SCAN+rVV10 relaxation (12 atoms, 30 k-points, 5 steps): 11 s on 16 vCPUs (Intel Xeon).", "Our DFT code, r²SCAN+rVV10 single point with band energies, 3 runs (12 atoms, 24 k-points): from 12 s (bands at 36 k-points) to 20 s (bands at 77 k-points) on 16 vCPUs (Intel Xeon), summing to 45 s.", "Together these used 20 vCPU-minutes."]}}